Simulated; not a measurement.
{"formula": "Nd(OH)Se", "space_group": "P2_1/m", "property": "refractive index and optical absorption", "method": {"name": "r²SCAN by independent particles, moved to HSE06's gap, without excitons, local fields, phonons or spin–orbit coupling", "program": "our DFT code", "known_error": "We have no test with 4f electrons held in the core, and in our tests on 54 other crystals with direct gaps over 1.2 eV, it missed the refractive index measured below the gap by 3% on average."}, "notes": ["The 4f electrons of Nd are held in the core, so every transition from or to them is missing, and the real crystal can absorb light below these onsets.", "The onsets share the error of HSE06's gap. In our tests on six semiconductors with 4f electrons in the core, HSE06's gap was narrower than the measured one, mostly an edge of absorption, by 0.35 eV on average and by up to 0.6.", "Coordinates of k are in the reciprocal axes of the conventional cell.", "The remaining notes are on the crystal's structure and ground state.", "Nd is calculated as trivalent, with its 4f electrons held in the core, so their moment and levels are left out. Its PAW file is pslibrary's, regenerated with an added f projector that was set by agreement with VASP.", "The gap in r²SCAN is usually too narrow, but the 4f levels that are left out, above all Pr's and Tb's, can really lie inside a wide gap, and make the real one narrower still."], "values": {"refractive_index_at_long_wavelengths": 2.23, "electronic_permittivity": 4.96, "refractive_index_at_589_nm": 2.34, "refractive_index_at_589_nm_by_polarisation": {"perpendicular to the ab plane": 2.2, "along b": 2.25, "along a": 2.54}, "birefringence_at_long_wavelengths": 0.269, "birefringence_at_589_nm": 0.338, "abbe_number": 15, "onset_of_direct_absorption_at_1_per_μm_eV": 3.55, "onset_above_band_gap_eV": 0.53, "onset_of_direct_absorption_at_10_per_μm_eV": 3.93, "direct_absorption_at_589_nm_per_μm": 0, "efficiency_of_an_ideal_solar_cell_0.5_μm_thick_by_direct_absorption_percent": 0.9}, "structure": {"cell": {"a": 5.88, "b": 4.171, "c": 6.672, "beta": 114.37}, "sites": [["Nd", "2e", 0.148, 0.25, 0.2823], ["O", "2e", 0.828, 0.25, 0.9062], ["H", "2e", 0.6588, 0.25, 0.8967], ["Se", "2e", 0.686, 0.25, 0.3543]], "relaxed_in": "r²SCAN", "starting_structure": "a calculated one, made by putting other elements into a structure from the Materials Project or the Crystallography Open Database and relaxing it with the learned potential PET-OMat"}, "ground_state": {"method": "r²SCAN", "program": "our DFT code", "energy_above_hull_meV_per_atom": 0, "magnetic_order_without_4f_moments": "none"}, "notes_on_the_results": {"notes": ["Every transition is moved up by 0.59 eV, which makes the least direct gap 3.50 eV, as in HSE06. The band gap in HSE06 is 3.02 eV, and without phonons nothing is absorbed between the two.", "The transition across r²SCAN's least direct gap, at a point near k = (0.06, 0.27, −0.01), is weak: its Kane energy 2|p|²/m is 0.06 eV, as a mean over polarisations. The first transition at that point whose mean Kane energy is 1 eV or more lies 1.25 eV higher.", "Some polarisation reaches 1 per μm at 3.51 eV, and at 4.18 eV all of them do, a spread of 0.67 eV. The first polarisation lies along b and the last perpendicular to the ab plane, 90° apart.", "Up to 11 eV, the mean ε₂, smoothed by 0.1 eV, has peaks of 7.2 at 5.4 eV and 6.1 at 7.3 eV.", "Sunlight (AM1.5G) offers 1.8 mA/cm² above the band gap of 3.02 eV, of which a film 500 nm thick on a mirror, with no reflection at its front, absorbs 0.4 by direct transitions. With only the radiative loss of a perfect absorber with that gap, a film's efficiency would be 0.9%. With so indirect a gap a real film also absorbs with a phonon's help, as silicon does, and could be far more efficient."]}, "run_times": {"this_property": ["Our DFT code, HSE06 single point with band energies (8 atoms, 72 k-points, bands at 5 k-points): 91 s on 16 vCPUs (Intel Xeon).", "Our DFT code, r²SCAN single point with independent-particle optics (8 atoms, 120 k-points, 74 bands, k·p interpolation between the k-points): 50 s on 4 vCPUs (Intel Xeon).", "Our DFT code, r²SCAN single point with independent-particle optics (8 atoms, 120 k-points, 1 k-point for the optics, 25 empty bands): 13 s on 4 vCPUs (Intel Xeon).", "Together these used 28 vCPU-minutes."]}}